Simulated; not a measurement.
{"formula": "C7H7CuINO2", "space_group": "P2_1/c", "property": "orbital make-up of the electronic states", "method": {"name": "r²SCAN+rVV10, with Löwdin's projections of the states", "program": "our DFT code", "known_error": "In our tests on 61 crystals, our DFT code and VASP agreed within 0.05 eV on a centre and 1 point on a share nine times in ten, but another choice of orbitals often changes a share by 10 to 60% of itself, and typically moves a centre by 0.1 eV, or by 0.3 for an early metal's d and 0.7 for a metal's p."}, "notes": ["Our DFT code projects the states on free atoms' orbitals, made orthogonal by Löwdin's method, and our own script averages over energy, so counts and shares are approximate.", "A shell's centre is the mean energy of the middle 80% of its filled states, over all its element's atoms, and its marks are the means around their 10% and 90% points. Its count includes its share of the bonds, so a formally empty shell has one too.", "Energies are from the valence-band top, and states are counted down to −12 eV. A shell may have gaps between its marks, so its centre is a mean and needn't be a level. Weight in a distant band can pull a mark far out, and the centre too.", "The shares of the highest filled and the lowest empty state are means over any states that are degenerate with them. Those within 0.3 eV can differ, since a flatter band nearby can outweigh that state.", "The rest of the states lies in shells that aren't named, such as most elements' outer s, or in no orbital, as between the atoms. Most metals' empty p shells aren't projected on, so their neighbours' counts and shares take in part of that weight.", "These states are calculated without spin–orbit coupling, which would split I 5p.", "The remaining notes are on the crystal's structure and ground state.", "r²SCAN binds monovalent Cu in halides too weakly against divalent Cu and the metal, by 0.3 to 0.5 eV for each Cu atom in our tests against measurement. So it makes the real CuCl, CuBr and CuI unstable, and halides with less Cu too stable.", "r²SCAN+rVV10 puts Cu's and Ag's filled d levels too high, so such a compound's gap is typically 0.6 to 1.1 eV too narrow, and can close."], "caution": "Some of these results are doubtful; see the notes after them.", "structure": {"cell": {"a": 4.029, "b": 13.559, "c": 15.561, "beta": 88.7}, "sites": [["N", "4e", 0.0357, 0.1507, 0.3696], ["H", "4e", 0.0274, 0.7239, 0.015], ["H", "4e", 0.0472, 0.5061, 0.267], ["H", "4e", 0.225, 0.7269, 0.3235], ["H", "4e", 0.3576, 0.0437, 0.257], ["H", "4e", 0.1587, 0.0915, 0.1644], ["H", "4e", 0.3397, 0.5481, 0.4553], ["H", "4e", 0.4502, 0.6352, 0.7338], ["Cu", "4e", 0.1644, 0.0289, 0.432], ["C", "4e", 0.0137, 0.652, 0.2163], ["C", "4e", 0.0769, 0.7268, 0.0831], ["C", "4e", 0.1228, 0.0692, 0.2313], ["C", "4e", 0.1888, 0.7284, 0.2547], ["C", "4e", 0.25, 0.6947, 0.6176], ["C", "4e", 0.3118, 0.6949, 0.7053], ["C", "4e", 0.3662, 0.6115, 0.5641], ["O", "4e", 0.2566, 0.6101, 0.4853], ["O", "4e", 0.4485, 0.0478, 0.9067], ["I", "4e", 0.3343, 0.0919, 0.5907]], "relaxed_in": "r²SCAN+rVV10", "starting_structure": "a measured one from the Crystallography Open Database"}, "values": {"filled_shells": {"N 2p": {"electrons_per_atom": 3.3, "centre_eV": -5.95, "lower_mark_eV": -9.7, "upper_mark_eV": -3.3}, "H 1s": {"electrons_per_atom": 0.6, "centre_eV": -6.94, "lower_mark_eV": -10.1, "upper_mark_eV": -4.9}, "Cu 3d": {"electrons_per_atom": 9.8, "centre_eV": -1.34, "lower_mark_eV": -3.2, "upper_mark_eV": -0.5}, "C 2p": {"electrons_per_atom": 2.5, "centre_eV": -6.61, "lower_mark_eV": -9.9, "upper_mark_eV": -3.3}, "O 2p": {"electrons_per_atom": 4.4, "centre_eV": -6.06, "lower_mark_eV": -9.8, "upper_mark_eV": -3.5}, "I 5p": {"electrons_per_atom": 5.5, "centre_eV": -2.97, "lower_mark_eV": -4.6, "upper_mark_eV": -0.5}}, "shares_within_0.3_eV_of_the_valence_band_top_percent": {"Cu 3d": 59, "I 5p": 31, "N 2p": 3, "C 2p": 2, "the rest": 4}, "shares_within_0.3_eV_of_the_conduction_band_bottom_percent": {"C 2p": 74, "O 2p": 16, "H 1s": 3, "N 2p": 2, "Cu 3d": 1, "I 5p": 1, "the rest": 4}, "shares_of_the_highest_filled_state_percent": {"Cu 3d": 50, "I 5p": 42, "C 2p": 3, "N 2p": 2, "the rest": 3}, "shares_of_the_lowest_empty_state_percent": {"C 2p": 75, "O 2p": 16, "H 1s": 3, "N 2p": 1, "Cu 3d": 1, "the rest": 4}}, "ground_state": {"method": "r²SCAN+rVV10", "program": "our DFT code", "energy_above_hull_meV_per_atom": 176, "magnetic_order": "none"}, "notes_on_the_results": {"notes": ["What a shell has below the lowest energy that is counted, as in the 2s bands of N, O and F, is left out, so its count can be short. That limit may run through a band here, so the marks and centres of H 1s may depend on it.", "The remaining notes are on the crystal's structure and ground state.", "Its volume ends 6% smaller than in the measured structure from which it began. The calculation leaves out thermal and zero-point expansion."]}, "run_times": {"this_property": ["Our DFT code, r²SCAN+rVV10 single point with density of states (76 atoms, 54 k-points, 224-point k-mesh for the density of states): 4.7 min on 16 vCPUs (AMD EPYC)."]}}